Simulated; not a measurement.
{"series": "Loss of L from IrCpL as a neutral molecule, in the gas", "what_changes": "the ligand L", "about": "These values are gathered from the members' own records, and the series may have further members that aren't given here. A pair of members is compared in the methods that have both. The methods disagree on it if two put it in opposite orders, each by more than any stated margin, and it's otherwise too close to tell if one is within that margin. Signs are counted likewise. A percentage is null where the mean size is within the margin. Agreement between methods doesn't show that they're right.", "quantities": [{"quantity": "the reaction's enthalpy at 298 K, in kJ/mol", "methods_and_checks": ["Single points, in Gaussian bases, on PBE0-D3(BJ) structures, with shared vibrational and spin–orbit terms. CCSD(T) is in a triple-zeta basis, with MP2's correction to quadruple zeta. A member may never have been made. The check that follows covers only the members that are marked as within it. On 25 measured binding enthalpies of neutral ligands (mostly CO on transition metals, and amines and ethers on group 13), ωB97M-V is off by a mean of 13 kJ/mol (12%), and misses the marks that were set beforehand."], "members": [{"member": "IrCp(cod) (L = cod, 1,5-cyclooctadiene)", "ωB97M-V": 486.9, "PBE0-D3(BJ)": 501.4, "r²SCAN-D4": 494.7, "ωB97M(2)": 535.3, "CCSD(T)": 508.4}, {"member": "IrCp(chd) (L = chd, 1,3-cyclohexadiene)", "ωB97M-V": 453.3, "PBE0-D3(BJ)": 465.7, "r²SCAN-D4": 455.0, "ωB97M(2)": 499.6, "CCSD(T)": 472.4}, {"member": "IrCp(C4H6) (L = C4H6, butadiene)", "ωB97M-V": 450.8, "PBE0-D3(BJ)": 462.7, "r²SCAN-D4": 450.4, "ωB97M(2)": 492.3, "CCSD(T)": 464.7}], "agreement": {"margin": 4.0, "all methods": {"on_each_member's_sign": {"agree": 3, "disagree": 0}, "on_each_pair's_order": {"agree": 2, "disagree": 0, "too_close_to_tell": 1}}, "PBE0-D3(BJ) against ωB97M-V": {"on_each_member's_sign": {"agree": 3, "disagree": 0}, "on_each_pair's_order": {"agree": 2, "disagree": 0, "too_close_to_tell": 1}, "mean_difference": 12.9, "mean_absolute_difference_as_percent_of_the_mean_size": 2.8, "mean_absolute_difference_in_changes_between_members_as_percent_of_their_mean_size": 7.2}, "r²SCAN-D4 against ωB97M-V": {"on_each_member's_sign": {"agree": 3, "disagree": 0}, "on_each_pair's_order": {"agree": 2, "disagree": 0, "too_close_to_tell": 1}, "mean_difference": 3.03, "mean_absolute_difference_as_percent_of_the_mean_size": 0.7, "mean_absolute_difference_in_changes_between_members_as_percent_of_their_mean_size": 22.7}, "ωB97M(2) against ωB97M-V": {"on_each_member's_sign": {"agree": 3, "disagree": 0}, "on_each_pair's_order": {"agree": 2, "disagree": 0, "too_close_to_tell": 1}, "mean_difference": 45.4, "mean_absolute_difference_as_percent_of_the_mean_size": 9.8, "mean_absolute_difference_in_changes_between_members_as_percent_of_their_mean_size": 19.1}, "CCSD(T) against ωB97M-V": {"on_each_member's_sign": {"agree": 3, "disagree": 0}, "on_each_pair's_order": {"agree": 2, "disagree": 0, "too_close_to_tell": 1}, "mean_difference": 18.2, "mean_absolute_difference_as_percent_of_the_mean_size": 3.9, "mean_absolute_difference_in_changes_between_members_as_percent_of_their_mean_size": 21.1}}}]}